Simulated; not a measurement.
{"material": "amorphous La₀.₇Zr₀.₃O₁.₆₅ on monolayer WS₂", "family": "amorphous insulators on monolayer channels", "design": {"channel": "WS2", "host": "La", "guest": "Zr", "share": 0.3, "nitrogen": 0}, "what": "one periodic stack of partly crystallised La₀.₇Zr₀.₃O₁.₆₅ and monolayer WS₂, with two interfaces", "formula": "La28W12Zr12H8O70S24", "method": "A stack is periodic, with one perfect trigonal prismatic sheet of 12 formula units between the two faces of a film of the insulator. The film was melted and quenched alone by the learned potential PET-MAD, with every mass set to 25 u, and four hydrogens on each face, which extra anions balance (two H₂O in an oxide). Restraints kept it within 21 Å, the anions apart, and each hydrogen on an anion near its face. That potential, with D3's dispersion, laid the sheet on the film and set the stack's height. Then r²SCAN+rVV10 relaxed its atoms for up to about eight steps at Γ, and r²SCAN at one other k-point lined up the sheet and the film's middle by the potentials at their atoms. The insulator's edges are medians over 6 cells of the glass alone, which PET-MAD quenched and r²SCAN relaxed. They are from PBE0 with 1/ε∞ of exact exchange, in one snapshot of PET-MAD's zero-point and 300 K vibrations. The sheet is cut from the 2H crystal, as r²SCAN+rVV10 relaxes that. Its edges are the free sheet's in HSE06, each moved as spin–orbit coupling moves r²SCAN's. The code is our DFT code, but for the crystal, the spin–orbit shifts and the glass's ε∞, which are VASP's.", "check_against_measurements": {"summary": "This method failed its check, against 20 barriers for holes by photoemission on MoS₂ and WS₂ of one or more layers. A change of insulator was 1.31 eV off (root mean square), where 0.5 was allowed and predicting no change gives 1.28. The values were 1.0 eV off, and the worst, one each of TiO₂ and ZnO, 2.5 eV. Three changes of channel on silica were 0.95 eV off, against 0.57. Six conduction edges by internal photoemission were from 0.4 eV too low to 1.4 eV too high. These figures are from before hydrogen was tethered to the anions in the melt. The channel's gap, which the barrier for electrons subtracts, is unchecked, as are the density, the permittivity and the bonds.", "properties": {}}, "caveats": ["The barriers rest on the dipoles of the film's faces, which the potential and the assumed amount of hydrogen set, and the standard errors leave that out. The potential feels no long-range field, and nothing keeps a film unpolarised. So a stack's barriers are for the film's middle, between faces whose own can differ by 2 eV. An insulator that is grown on a sheet may meet it quite differently, and its screening of the sheet's gap isn't included.", "A stack has a gap if r²SCAN gives it over 0.3 eV at its one k-point. The others are averaged in, and the mean is unsound if they are the majority.", "By our own rule, a cell is partly crystallised if its cations' strongest Bragg peak is over half a perfect crystal's. Glassy ones have 0.15 to 0.4 of it, and some lie between.", "The hybrid's gaps of these glasses can miss those of real films by about 2 eV either way. Silica's is 9.9 eV against a measured 8.9 (Afanas'ev and Stesmans, 2000).", "The quick quench leaves defects in some films, such as molecules of water, or silicon with under four anions."], "caution": "Some of these results are doubtful; see the notes after them.", "this_stack": {"electron_barrier_ev": 3.03, "hole_barrier_ev": 0.345, "r2scan_gap_at_one_k_point_ev": 1.555}, "mean_of_all_stacks": {"electron_barrier_ev": 3.221, "hole_barrier_ev": 0.154, "percent_with_a_gap": 100.0}, "partly_crystallised": true, "strongest_bragg_peak_of_the_cations": 0.762, "closest_pair_across_without_hydrogen": {"atoms": "S–O", "angstrom": 2.81}, "hydrogens_on_no_anion": 0, "oxygens_with_two_or_more_hydrogens": 0, "quench_ps": 14.7, "structure_from_learned_potential": {"lattice_angstrom": [[10.97, 0.0, 0.0], [-5.485, 9.5, 0.0], [0.0, 0.0, 24.229]], "sites_fractional": [["W", 0.1729, 0.6503, 0.0543], ["S", 0.8387, 0.3148, 0.9875], ["S", 0.8385, 0.3177, 0.1165], ["W", 0.3407, 0.9834, 0.055], ["S", 0.0083, 0.6523, 0.989], ["S", 0.0036, 0.6471, 0.1182], ["W", 0.1725, 0.1508, 0.0555], ["S", 0.8415, 0.8186, 0.9892], ["S", 0.837, 0.8157, 0.1189], ["W", 0.3388, 0.4838, 0.0545], ["S", 0.0079, 0.1505, 0.9897], ["S", 0.005, 0.1517, 0.1186], ["W", 0.5061, 0.8186, 0.0533], ["S", 0.1744, 0.4841, 0.9897], ["S", 0.1714, 0.4828, 0.1186], ["W", 0.5068, 0.3173, 0.0529], ["S", 0.1716, 0.9802, 0.9934], ["S", 0.1726, 0.983, 0.1196], ["W", 0.6745, 0.6506, 0.0523], ["S", 0.3385, 0.3186, 0.991], ["S", 0.3415, 0.3179, 0.1189], ["W", 0.8389, 0.9838, 0.0539], ["S", 0.5051, 0.6506, 0.9893], ["S", 0.5079, 0.6515, 0.1164], ["W", 0.6714, 0.1501, 0.0527], ["S", 0.3385, 0.817, 0.9894], ["S", 0.3399, 0.8166, 0.119], ["W", 0.8399, 0.4831, 0.0512], ["S", 0.5024, 0.1484, 0.9882], ["S", 0.5076, 0.1527, 0.1181], ["W", 0.004, 0.8148, 0.0553], ["S", 0.6714, 0.4836, 0.9866], ["S", 0.6765, 0.484, 0.1151], ["W", 0.0057, 0.3172, 0.0532], ["S", 0.6725, 0.9834, 0.9889], ["S", 0.6723, 0.9852, 0.1179], ["La", 0.7642, 0.3177, 0.3528], ["O", 0.5186, 0.8968, 0.3384], ["O", 0.117, 0.9262, 0.6352], ["O", 0.5668, 0.8354, 0.4535], ["O", 0.217, 0.8708, 0.3636], ["O", 0.297, 0.5614, 0.6321], ["O", 0.4368, 0.0225, 0.7413], ["O", 0.2664, 0.6338, 0.3601], ["La", 0.0828, 0.9867, 0.3238], ["O", 0.1845, 0.8505, 0.5061], ["La", 0.7745, 0.6871, 0.2576], ["O", 0.1184, 0.1051, 0.5516], ["Zr", 0.8729, 0.1579, 0.7327], ["O", 0.3134, 0.3333, 0.4826], ["O", 0.5102, 0.484, 0.5893], ["Zr", 0.4305, 0.6927, 0.3037], ["O", 0.7919, 0.4745, 0.6297], ["O", 0.3444, 0.8577, 0.6294], ["Zr", 0.6811, 0.8078, 0.5191], ["La", 0.1491, 0.3032, 0.8592], ["La", 0.4469, 0.3336, 0.2852], ["O", 0.3705, 0.8655, 0.8474], ["La", 0.73, 0.9212, 0.3814], ["O", 0.3018, 0.79, 0.2686], ["O", 0.8893, 0.6279, 0.509], ["La", 0.9099, 0.8426, 0.7886], ["O", 0.0212, 0.4177, 0.8735], ["O", 0.7422, 0.0079, 0.5535], ["O", 0.7897, 0.1057, 0.6548], ["O", 0.6926, 0.4915, 0.3158], ["O", 0.3763, 0.484, 0.7247], ["La", 0.0138, 0.4971, 0.4823], ["O", 0.3564, 0.5474, 0.8573], ["O", 0.0879, 0.5897, 0.5726], ["O", 0.2764, 0.6334, 0.4931], ["La", 0.1964, 0.178, 0.7229], ["O", 0.7406, 0.0806, 0.7945], ["O", 0.2982, 0.0882, 0.2854], ["La", 0.3825, 0.5443, 0.4379], ["O", 0.6572, 0.7284, 0.7886], ["O", 0.2585, 0.6657, 0.7597], ["O", 0.1761, 0.0783, 0.4197], ["O", 0.8457, 0.923, 0.2852], ["La", 0.3492, 0.8465, 0.4446], ["O", 0.0551, 0.3292, 0.5365], ["O", 0.6458, 0.4724, 0.7256], ["O", 0.4625, 0.0913, 0.4006], ["O", 0.2315, 0.1503, 0.8942], ["O", 0.5799, 0.2911, 0.8338], ["La", 0.9165, 0.3457, 0.6124], ["La", 0.2096, 0.8364, 0.7095], ["Zr", 0.5861, 0.9601, 0.6173], ["O", 0.8029, 0.3345, 0.5275], ["La", 0.6491, 0.1253, 0.4917], ["O", 0.5676, 0.4956, 0.218], ["La", 0.7938, 0.3136, 0.8361], ["Zr", 0.1339, 0.3875, 0.333], ["O", 0.9963, 0.6158, 0.3993], ["O", 0.9422, 0.0186, 0.7188], ["Zr", 0.4173, 0.0092, 0.3206], ["O", 0.0881, 0.2845, 0.658], ["O", 0.9825, 0.0563, 0.8397], ["O", 0.5697, 0.7508, 0.2386], ["O", 0.8363, 0.7609, 0.3729], ["Zr", 0.3804, 0.2184, 0.4361], ["Zr", 0.0985, 0.672, 0.3286], ["O", 0.7999, 0.3083, 0.7294], ["O", 0.066, 0.188, 0.3246], ["O", 0.0684, 0.8249, 0.8651], ["O", 0.3175, 0.2707, 0.8004], ["O", 0.7929, 0.7801, 0.5835], ["O", 0.5732, 0.8457, 0.6854], ["Zr", 0.8574, 0.5246, 0.7201], ["O", 0.999, 0.4506, 0.3088], ["O", 0.3491, 0.2129, 0.6488], ["O", 0.5215, 0.7539, 0.5771], ["O", 0.1304, 0.3882, 0.4152], ["La", 0.2683, 0.3455, 0.5846], ["La", 0.3526, 0.0699, 0.8358], ["Zr", 0.1969, 0.4921, 0.7103], ["La", 0.5617, 0.6292, 0.6627], ["O", 0.1644, 0.9725, 0.7674], ["O", 0.9354, 0.73, 0.7066], ["O", 0.6945, 0.4058, 0.4268], ["La", 0.9659, 0.7028, 0.6007], ["O", 0.0035, 0.7482, 0.2799], ["O", 0.7953, 0.1588, 0.4114], ["O", 0.317, 0.4739, 0.2892], ["La", 0.3138, 0.0383, 0.5751], ["La", 0.6599, 0.4486, 0.5355], ["O", 0.8566, 0.9255, 0.467], ["O", 0.0694, 0.3162, 0.7645], ["O", 0.4508, 0.9291, 0.5331], ["La", 0.0006, 0.8178, 0.4523], ["Zr", 0.6756, 0.5632, 0.3927], ["La", 0.0452, 0.1773, 0.4704], ["La", 0.9434, 0.0116, 0.6179], ["La", 0.5233, 0.8525, 0.7828], ["O", 0.9097, 0.5518, 0.8014], ["La", 0.527, 0.4796, 0.8059], ["La", 0.5547, 0.2318, 0.6931], ["O", 0.4503, 0.3841, 0.3825], ["O", 0.4758, 0.2083, 0.5052], ["O", 0.0447, 0.545, 0.6847], ["La", 0.1523, 0.6551, 0.8503], ["Zr", 0.303, 0.7019, 0.5748], ["O", 0.5758, 0.1931, 0.2957], ["O", 0.5572, 0.6629, 0.355], ["O", 0.5732, 0.1378, 0.6105], ["O", 0.6231, 0.6152, 0.4707], ["H", 0.8355, 0.9828, 0.2579], ["H", 0.5148, 0.5173, 0.1919], ["H", 0.5522, 0.7512, 0.1996], ["H", 0.2828, 0.7951, 0.23], ["H", 0.193, 0.099, 0.9278], ["H", 0.0351, 0.8146, 0.9026], ["H", 0.0476, 0.0404, 0.862], ["H", 0.399, 0.5926, 0.8918]]}, "structure_after_r2scan": {"lattice_angstrom": [[10.97, 0.0, 0.0], [-5.485, 9.5, 0.0], [0.0, 0.0, 24.229]], "sites_fractional": [["W", 0.201, 0.6264, 0.0589], ["S", 0.8671, 0.2921, 0.994], ["S", 0.8669, 0.2939, 0.1243], ["W", 0.3676, 0.9597, 0.0597], ["S", 0.0349, 0.6277, 0.994], ["S", 0.0343, 0.625, 0.124], ["W", 0.2014, 0.127, 0.0605], ["S", 0.8688, 0.7945, 0.9949], ["S", 0.8658, 0.7916, 0.1246], ["W", 0.3673, 0.4594, 0.0591], ["S", 0.0339, 0.1266, 0.9959], ["S", 0.0336, 0.1269, 0.125], ["W", 0.5339, 0.7941, 0.0577], ["S", 0.1999, 0.4583, 0.9944], ["S", 0.2011, 0.4604, 0.1242], ["W", 0.5347, 0.294, 0.0598], ["S", 0.2008, 0.9593, 0.9963], ["S", 0.2012, 0.9592, 0.1253], ["W", 0.701, 0.6259, 0.0585], ["S", 0.3678, 0.2927, 0.9954], ["S", 0.3683, 0.2943, 0.125], ["W", 0.867, 0.96, 0.0598], ["S", 0.5337, 0.6257, 0.9932], ["S", 0.5343, 0.6286, 0.1211], ["W", 0.7009, 0.1273, 0.0593], ["S", 0.3666, 0.7939, 0.9937], ["S", 0.3681, 0.7924, 0.1237], ["W", 0.8681, 0.4594, 0.0583], ["S", 0.5336, 0.1269, 0.9946], ["S", 0.5344, 0.1267, 0.1244], ["W", 0.0343, 0.7927, 0.0602], ["S", 0.7004, 0.4587, 0.9937], ["S", 0.7036, 0.4609, 0.1232], ["W", 0.0332, 0.2932, 0.0598], ["S", 0.7024, 0.9615, 0.9939], ["S", 0.6997, 0.9601, 0.1235], ["La", 0.7722, 0.3335, 0.3501], ["O", 0.5158, 0.9051, 0.3381], ["O", 0.1047, 0.9356, 0.6351], ["O", 0.5544, 0.8355, 0.4518], ["O", 0.2124, 0.8753, 0.3601], ["O", 0.2839, 0.5682, 0.6303], ["O", 0.4212, 0.0327, 0.7415], ["O", 0.2646, 0.6368, 0.3536], ["La", 0.092, 0.0006, 0.3189], ["O", 0.1734, 0.8507, 0.5048], ["La", 0.7655, 0.7004, 0.2682], ["O", 0.1074, 0.1098, 0.5493], ["Zr", 0.8613, 0.1665, 0.7305], ["O", 0.3009, 0.3391, 0.4805], ["O", 0.4991, 0.4925, 0.5883], ["Zr", 0.4337, 0.7092, 0.2989], ["O", 0.7799, 0.4837, 0.6274], ["O", 0.3299, 0.8636, 0.6268], ["Zr", 0.6691, 0.8102, 0.5181], ["La", 0.1274, 0.2984, 0.8581], ["La", 0.4336, 0.3393, 0.2847], ["O", 0.3549, 0.8692, 0.848], ["La", 0.723, 0.924, 0.3822], ["O", 0.3048, 0.8057, 0.2652], ["O", 0.8776, 0.6346, 0.5046], ["La", 0.8943, 0.8476, 0.7876], ["O", 0.0036, 0.4202, 0.8769], ["O", 0.7316, 0.0121, 0.5506], ["O", 0.779, 0.1128, 0.6523], ["O", 0.6863, 0.4934, 0.3173], ["O", 0.3612, 0.4853, 0.723], ["La", 0.0018, 0.5037, 0.4798], ["O", 0.3341, 0.5403, 0.8606], ["O", 0.0763, 0.595, 0.5698], ["O", 0.2645, 0.6354, 0.4904], ["La", 0.1854, 0.1833, 0.7202], ["O", 0.7292, 0.0906, 0.7925], ["O", 0.3051, 0.093, 0.279], ["La", 0.371, 0.5479, 0.4339], ["O", 0.6393, 0.7333, 0.7877], ["O", 0.2485, 0.6723, 0.758], ["O", 0.1641, 0.0837, 0.416], ["O", 0.8552, 0.9538, 0.2889], ["La", 0.3408, 0.8509, 0.4425], ["O", 0.0446, 0.3359, 0.5342], ["O", 0.6323, 0.4767, 0.7241], ["O", 0.452, 0.0987, 0.3998], ["O", 0.2136, 0.1463, 0.9014], ["O", 0.5645, 0.2993, 0.8362], ["La", 0.9049, 0.3528, 0.6102], ["La", 0.1953, 0.8425, 0.708], ["Zr", 0.5761, 0.9677, 0.614], ["O", 0.7921, 0.3401, 0.5257], ["La", 0.6385, 0.1347, 0.4877], ["O", 0.5713, 0.5065, 0.2178], ["La", 0.7791, 0.323, 0.8311], ["Zr", 0.146, 0.4042, 0.3229], ["O", 0.9886, 0.6142, 0.3926], ["O", 0.9303, 0.0267, 0.7194], ["Zr", 0.4209, 0.0211, 0.3198], ["O", 0.0761, 0.2924, 0.6578], ["O", 0.9529, 0.0495, 0.8482], ["O", 0.5787, 0.7733, 0.2346], ["O", 0.8277, 0.761, 0.3707], ["Zr", 0.3671, 0.2236, 0.4352], ["Zr", 0.0956, 0.6783, 0.3233], ["O", 0.7875, 0.3166, 0.726], ["O", 0.1424, 0.2281, 0.3039], ["O", 0.0486, 0.8219, 0.8685], ["O", 0.2958, 0.2713, 0.8018], ["O", 0.7795, 0.784, 0.5828], ["O", 0.5615, 0.8554, 0.6832], ["Zr", 0.8447, 0.5338, 0.7165], ["O", 0.0026, 0.4584, 0.2994], ["O", 0.338, 0.2192, 0.6467], ["O", 0.5096, 0.7606, 0.5753], ["O", 0.1236, 0.3831, 0.4044], ["La", 0.2571, 0.353, 0.5824], ["La", 0.3369, 0.0755, 0.8343], ["Zr", 0.1852, 0.4986, 0.708], ["La", 0.5531, 0.6375, 0.6614], ["O", 0.1467, 0.9743, 0.7686], ["O", 0.9164, 0.7373, 0.7041], ["O", 0.692, 0.4074, 0.4261], ["La", 0.9587, 0.7128, 0.5972], ["O", 0.9996, 0.7574, 0.2763], ["O", 0.7945, 0.166, 0.41], ["O", 0.329, 0.5003, 0.2778], ["La", 0.3018, 0.0439, 0.5732], ["La", 0.6489, 0.4531, 0.5363], ["O", 0.8462, 0.9263, 0.4659], ["O", 0.0546, 0.3243, 0.7646], ["O", 0.4415, 0.9359, 0.5306], ["La", 0.9946, 0.8256, 0.4486], ["Zr", 0.6685, 0.5617, 0.3944], ["La", 0.0315, 0.183, 0.4686], ["La", 0.9312, 0.0177, 0.6162], ["La", 0.5113, 0.8625, 0.7804], ["O", 0.9011, 0.5611, 0.798], ["La", 0.5077, 0.4844, 0.8029], ["La", 0.5432, 0.2389, 0.6899], ["O", 0.4447, 0.3909, 0.3821], ["O", 0.4639, 0.2157, 0.5038], ["O", 0.0341, 0.5553, 0.6826], ["La", 0.1374, 0.6568, 0.8461], ["Zr", 0.2919, 0.7087, 0.5722], ["O", 0.5824, 0.2015, 0.2952], ["O", 0.5586, 0.671, 0.3481], ["O", 0.563, 0.1455, 0.6077], ["O", 0.6102, 0.6172, 0.4689], ["H", 0.8464, 0.0128, 0.2615], ["H", 0.5126, 0.5445, 0.2064], ["H", 0.5965, 0.8363, 0.204], ["H", 0.2822, 0.8156, 0.2276], ["H", 0.1578, 0.062, 0.9224], ["H", 0.0024, 0.8024, 0.9039], ["H", 0.0165, 0.0295, 0.8691], ["H", 0.3861, 0.6042, 0.8901]]}, "definitions": "The barrier for holes is the channel's valence edge less the insulator's, and that for electrons is the insulator's conduction edge less the channel's. By our own rule, the glass's valence edge passes over one filled level for every 20 anions, which in oxides usually puts it 0.2 to 0.7 eV under the highest, and with nitrogen can put it further. Its conduction edge passes over up to as many empty levels that are spread over fewer than ten atoms.", "notes_on_the_results": {"caveats": ["Half or more of this design's stacks partly crystallised, so its mean barriers aren't those of a wholly amorphous insulator."]}, "run_times": ["r²SCAN and HSE06 on the channel in our DFT code, 2 runs (3 to 12 atoms): 22 to 28 s each on 16 vCPUs (AMD EPYC, Intel Xeon).", "melt, quench and vibrations of the glass with PET-MAD, 6 runs (98 atoms): 1,840 to 1,894 s each on 4 vCPUs (AMD EPYC).", "r²SCAN relaxation of the glass in our DFT code, 6 runs (98 atoms): 285 to 915 s each on 16 vCPUs (AMD EPYC, Intel Xeon).", "levels of the glass in our DFT code, once with HSE06 and twice with dielectric-dependent PBE0, 6 runs (98 atoms): 290 to 583 s each on 16 vCPUs (AMD EPYC).", "melt and quench of the film with PET-MAD, 16 runs (118 atoms): 759 to 1,712 s each on 4 vCPUs (AMD EPYC, Intel Xeon).", "relaxation of the sheet on the film with PET-MAD and D3, 16 runs (154 atoms): 319 to 630 s each on 4 vCPUs (AMD EPYC, Intel Xeon).", "r²SCAN+rVV10 relaxation of the stack in our DFT code, 16 runs (154 atoms): 95 to 404 s each on 16 vCPUs (AMD EPYC, Intel Xeon)."]}